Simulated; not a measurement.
{"formula": "NdPdCd2", "space_group": "Cmcm", "property": "plasma frequency and Fermi velocity", "method": {"name": "r²SCAN", "program": "Our DFT code and BoltzTraP2 26.3.1", "known_error": "In our tests on 28 metals, its plasma frequencies missed the measured ones by 13% in the median and were mostly too high, most of all in the magnets Fe and FeSn, at 1.7 and 2.6 times the measured."}, "notes": ["BoltzTraP2 interpolated the bands from 1367 irreducible k-points. The sums over the Fermi surface are at 300 K, without spin–orbit coupling. The plasma frequency is Drude's, unscreened. All electrons are taken to have one mean free path λ, which isn't calculated. Correlations that make electrons heavier are left out.", "The remaining notes are on the crystal's structure and ground state.", "Nd is calculated as trivalent, with its 4f electrons held in the core, so their moment and levels are left out. Its PAW file is pslibrary's, regenerated with an added f projector that was set by agreement with VASP."], "structure": {"cell": {"a": 4.262, "b": 10.057, "c": 8.393}, "sites": [["Nd", "4c", 0, 0.0654, 0.25], ["Pd", "4c", 0, 0.7776, 0.25], ["Cd", "8f", 0, 0.3561, 0.0486]], "relaxed_in": "r²SCAN", "starting_structure": "a calculated one from the Materials Project"}, "values": {"plasma_frequency_eV": 3.44, "rms_fermi_velocity_1e5_m_per_s": 4.95, "resistivity_times_mean_free_path_1e-16_ohm_m2": 22.2, "lowest_plasma_frequency_eV": 2.34, "highest_plasma_frequency_eV": 4.29, "resistivity_times_mean_free_path_along_best_axis_1e-16_ohm_m2": 14.7, "resistivity_times_mean_free_path_along_worst_axis_1e-16_ohm_m2": 42.3}, "ground_state": {"method": "r²SCAN", "program": "our DFT code", "energy_above_hull_meV_per_atom": 0, "magnetic_order_without_4f_moments": "none"}, "notes_on_the_results": {"notes": ["The plasma frequency is 4.29 eV along a, 3.41 along c and 2.34 along b, with a root mean square of 3.44. On their own k-mesh, these sums have 0.42 states per eV and atom at the Fermi level.", "The resistivity times λ is 14.7 × 10⁻¹⁶ Ω m² along a, 23.1 along c and 42.3 along b, with a harmonic mean of 22.2."]}, "run_times": {"this_property": ["Our DFT code, r²SCAN single point with band energies (8 atoms, 240 k-points, bands at 88 k-points): 24 s on 4 vCPUs (AMD EPYC).", "Our DFT code, r²SCAN single point with band energies, 6 runs (8 atoms, 240 k-points): from 12 s (bands at 204 k-points) to 32 s (bands at 1,367 k-points) on 16 vCPUs (AMD EPYC), summing to 2.0 min.", "BoltzTraP2, band interpolation and Boltzmann transport, 4 runs (8 atoms, 5 bands): from 5 s (88 irreducible k-points) to 9 s (1,367 irreducible k-points) on 4 vCPUs (AMD EPYC), summing to 25 s.", "Together these used 35 vCPU-minutes."]}}